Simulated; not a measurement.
{"formula": "CsAg7S4", "space_group": "P4/n", "property": "relaxed structure and formation energy", "method": {"name": "r²SCAN", "program": "dft", "known_error": "On compounds other than oxides and halides in our tests, it missed measured formation enthalpies by 0.06 eV per atom and volumes by 1.6% on average. Its competing phases and elements may have used any of our builds. Put on one zero, their energies agreed within 0.13 meV per atom in nine of ten, but about one magnetic run in fifty ended in another state."}, "notes": ["A learned potential took the relaxation's first steps, and DFT finished it. No distortion of lower symmetry was looked for, except any that an order of spins or orbitals brings, so the crystal may be unstable against one.", "The hull is built from a list of measured and predicted phases of these elements, in the same method. Most of those were relaxed by a learned potential and then loosely by DFT, which in a few left the potential's cell as it was.", "In our tests the cohesive energies of 22 transition metals missed by 0.4 eV per atom on average, and a compound carries its elements' errors in proportion.", "A label such as Cs1 counts that element's sites, in the structure's order.", "The formation energy is relative to bcc Cs, fcc Ag and orthorhombic S₈.", "Our list of phases has no other structure of this formula, so none was compared.", "r²SCAN puts Cu's and Ag's filled d levels too high, so such a compound's gap is typically 0.6 to 1.1 eV too narrow, and can close."], "values": {"formation_energy_eV_per_atom": -0.325, "energy_above_hull_meV_per_atom": 6, "cohesive_energy_eV_per_atom": 3.04, "band_gap_eV": 0.81, "gap_is_direct": true, "least_direct_gap_eV": 0.81, "density_g_per_cm3": 6.35, "volume_Å3_per_atom": 22.16, "magnetic_order": "none", "dimensions_of_bonding": 3, "is_polar": false, "nearest_neighbours_Å": {"Ag–S": 2.42, "Cs–S": 3.6}, "neighbours": {"Cs1": "8 S (4 at 3.63 and 4 at 3.69 Å) [CsS₈ cube]", "Cs2": "8 S (4 at 3.60 and 4 at 3.64 Å) [CsS₈ cube]", "Ag1": "2 S at 2.42 Å (180° apart) and 4 Ag (2 at 2.90 and 2 at 3.07 Å)", "Ag2": "4 S (2 at 2.48 to 2.58 and 2 at 3.00 to 3.16 Å, the nearest two 140° apart) and 6 Ag at 2.90 to 3.18 Å", "Ag3": "3 S (1 at 2.50, 1 at 2.57 and 1 at 2.64 Å) and 8 Ag at 3.01 to 3.29 Å", "Ag4": "3 S (1 at 2.60, 1 at 2.61 and 1 at 2.62 Å) and 7 Ag at 2.97 to 3.29 Å", "S1": "6 Ag (4 at 2.48 to 2.60 and 2 at 3.00 to 3.16 Å) and 2 Cs at 3.60 and 3.63 Å", "S2": "5 Ag at 2.42 to 2.64 Å and 2 Cs at 3.64 and 3.69 Å"}, "lowest_mixture_of_other_formulas": [{"formula": "CsAg5S3", "space_group": "P-62c", "share_of_atoms": 0.75, "formation_energy_eV_per_atom": -0.4, "structure_is_by_analogy": true}, {"formula": "Ag2S", "space_group": "Cmcm", "share_of_atoms": 0.25, "formation_energy_eV_per_atom": -0.125, "structure_is_from": "the Materials Project"}], "energy_above_that_mixture_meV_per_atom": 6}, "measured": ["Measured at 296 K: a = 11.100 Å and c = 8.531 Å (Zhang et al., Inorganic Chemistry, 2013; COD 4336648). The relaxed volume is 1.2% larger. In the measured cell, the relaxed fractional coordinates put every atom within 0.07 Å of its measured place.", "Measured: volume 21.90 Å³/atom (296 K, diffraction).", "Measured: volume 21.84 Å³/atom (diffraction)."], "structure": {"origin_choice": 2, "cell": {"a": 11.223, "c": 8.444}, "sites": [["Cs", "2c", 0.25, 0.25, 0.1176], ["Cs", "2c", 0.25, 0.25, 0.6219], ["Ag", "4d", 0, 0, 0], ["Ag", "8g", 0.0198, 0.5395, 0.6614], ["Ag", "8g", 0.109, 0.7101, 0.387], ["Ag", "8g", 0.1148, 0.7315, 0.8796], ["S", "8g", 0.0048, 0.8048, 0.6274], ["S", "8g", 0.011, 0.8103, 0.1355]], "relaxed_in": "r²SCAN", "before_relaxation": {"source": "a measured one from the Crystallography Open Database", "space_group": "P4/n", "origin_choice": 2, "cell": {"a": 11.1, "c": 8.531}, "sites": [["Cs", "2c", 0.25, 0.25, 0.122], ["Cs", "2c", 0.25, 0.25, 0.6259], ["Ag", "4d", 0, 0, 0], ["Ag", "8g", 0.0232, 0.543, 0.659], ["Ag", "8g", 0.1074, 0.7133, 0.3811], ["Ag", "8g", 0.1125, 0.7359, 0.8756], ["S", "8g", 0.0047, 0.8072, 0.6227], ["S", "8g", 0.0112, 0.8083, 0.1316]]}}, "notes_on_the_results": {"notes": ["Through its 2 to 4 S, each Ag shares edges with 0 to 4 Ag, and corners with 8 to 11 Ag (Ag–S–Ag 69 to 165°). That count leaves out Cs.", "The relaxed crystal is itself among the listed phases, one from the Materials Project, and the Materials Project or the COD lists a sample in its space group.", "No moments survive from a start with parallel spins.", "The band gap is direct, at Γ."]}, "run_times": {"relaxation_and_ground_state": ["The learned potential PET-MAD, first guess at the structure, which DFT may not use (48 atoms): 15 s on 4 vCPUs (AMD EPYC).", "r²SCAN single point, 3 runs (48 atoms): from 17 s (54 k-points) to 38 s (64 k-points) on 16 vCPUs, summing to 77 s.", "r²SCAN relaxation (48 atoms, 16 k-points, 5 steps): 27 s on 16 vCPUs (Intel Xeon).", "r²SCAN single point with band energies, 2 runs (48 atoms, 24 k-points): 30 s (bands at 3 k-points) and 47 s (bands at 26 k-points) on 16 vCPUs (Intel Xeon).", "Together these used 49 vCPU-minutes."]}}